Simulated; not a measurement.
{"formula": "NaIrIO6", "space_group": "P312", "property": "Mössbauer parameters", "of": {"nucleus": "193Ir"}, "method": {"name": "r²SCAN", "program": "dft", "known_error": "These runs use the DFT code's usual PAW data, as the ground state did."}, "notes": ["The hyperfine field rests on the calculated magnetic order, leaves out its orbital and dipolar parts, which can be as large, and isn't given as a value. It has hardly been tested at this nucleus, and may be several times off.", "Spin–orbit coupling is left out, which can move the gradients at and beside Ir and I. In our tests it moved some heavy elements' by next to nothing, and Bi's in Bi₂Se₃ by over half.", "The gradients are those of the magnetic state, whose order, uneven filling of the orbitals or slight distortion can give a site a gradient or an asymmetry that the structure's symmetry forbids.", "The gradient at Ir depends on how its open d shell is filled, which spin–orbit coupling, left out here, can change. In our tests on four salts of Fe with nearly degenerate d orbitals, the splittings were mostly 1.6 to 3 times too large.", "The remaining notes are on the crystal's structure and ground state.", "The magnetic orders were compared without spin–orbit coupling, which is strong on Ir, and can change which is lowest.", "r²SCAN can choose the wrong magnetic order, or give one to a crystal that really has none."], "caution": "The crystal's structure or ground state is in some doubt; see the notes after the results.", "values": {"sites": {"Ir": {"isomer_shift_mm_per_s": -0.74, "quadrupole_splitting_mm_per_s": -4.08, "Vzz_1e21_V_per_m2": -26.0, "asymmetry": 0.31, "Vzz_axis": "at 88° to its shortest bond (to O)", "contact_hyperfine_field_T": null}}}, "structure": {"cell": {"a": 5.201, "c": 5.06}, "sites": [["Na", "1a", 0, 0, 0], ["Ir", "1d", "1/3", "2/3", 0.5], ["I", "1f", "2/3", "1/3", 0.5], ["O", "6l", 0.3718, 0.0081, 0.7088]], "relaxed_in": "r²SCAN", "starting_structure": "a calculated one from the Alexandria database"}, "ground_state": {"method": "r²SCAN", "program": "dft", "energy_above_hull_meV_per_atom": 58, "magnetic_order": "antiferromagnetic", "kind_of_order_is_decided_in_this_method": false}, "notes_on_the_results": {"notes": ["The parameters are for atoms at rest. Velocities are for the γ ray of 73 keV. The splitting has the sign of eQVzz, for the ground level's tabulated quadrupole moment Q of +751 mb (Stone, IAEA, INDC(NDS)-0833, 2021).", "At Ir the calculation gives a contact hyperfine field of size 38.9 T.", "By Löwdin's projections in the DFT code, Ir's d orbitals hold 6.93 electrons, and dxy + dx²−y² − (dxz + dyz)/2 − dz² is −0.47, with z along the axis of Vzz. These counts move charge from anions to cations, so they compare only between sites with like neighbours, and to about 0.03 electron. A positive imbalance makes Vzz more positive, but uneven p orbitals, which aren't counted, often outweigh it.", "The isomer shift is against Ir metal, from the density at the nucleus by a straight line that is fitted to the measured shifts of 7 sites. So few sites make the known error itself unsure, and five of them are complex ions, which we calculated in salts of our own choice.", "The remaining notes are on the crystal's structure and ground state.", "The magnetic order is undecided, since the lowest states are too close to rank with confidence.", "A distortion to a lower symmetry strains the crystal by up to 1.4% and shifts atoms by up to 0.06 Å, which is averaged out in the structure that is given.", "Without a U, the gap in r²SCAN of a compound with moments on an open d shell can be several times too narrow.", "We don't give the band gap with spin–orbit coupling, which is in doubt."]}, "run_times": {"this_property": ["r²SCAN single point with electric field gradients (18 atoms, 180 k-points, spin-polarised): 2.0 min on 4 vCPUs (Intel Xeon).", "r²SCAN single point (18 atoms, 180 k-points, spin-polarised): 76 s on 16 vCPUs (Intel Xeon).", "Together these used 28 vCPU-minutes."]}}